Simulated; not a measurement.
{"formula": "La4Se3", "space_group": "R-3m", "property": "electric field gradients and quadrupole couplings", "method": {"name": "r²SCAN+rVV10", "program": "dft", "known_error": "These runs use the DFT code's usual PAW data, as the ground state did."}, "notes": ["The gradients are for atoms at rest. Vzz is the tensor's principal value of largest size. A coupling is the size of eQVzz/h, for the isotope's tabulated quadrupole moment Q (Stone, IAEA, INDC(NDS)-0833, 2021). A site's number counts its element's sites in the structure's order.", "The gradients are those of the magnetic state, whose order, uneven filling of the orbitals or slight distortion can give a site a gradient or an asymmetry that the structure's symmetry forbids. Where it makes a site's atoms differ, the largest is given. An NQR line leaves out the hyperfine field of that order, which would split it."], "caution": "Some of these results are doubtful; see the notes after them.", "structure": {"cell": {"a": 4.222, "c": 42.108}, "sites": [["La", "6c", 0, 0, 0.1278], ["La", "6c", 0, 0, 0.3769], ["Se", "3a", 0, 0, 0], ["Se", "6c", 0, 0, 0.2479]], "relaxed_in": "r²SCAN+rVV10", "starting_structure": "a calculated one from the Alexandria database"}, "values": {"sites": {"La1": {"Vzz_1e21_V_per_m2": -0.85, "asymmetry": 0.0, "Vzz_axis": "along c", "isotope": "139La", "quadrupole_coupling_size_MHz": 4.23, "highest_NQR_line_MHz": 0.907}, "La2": {"Vzz_1e21_V_per_m2": -1.05, "asymmetry": 0.0, "Vzz_axis": "along c", "isotope": "139La", "quadrupole_coupling_size_MHz": 5.21, "highest_NQR_line_MHz": 1.12}, "Se1": {"Vzz_1e21_V_per_m2": 0.44, "asymmetry": 0.0}, "Se2": {"Vzz_1e21_V_per_m2": 0.72, "asymmetry": 0.0}}}, "ground_state": {"method": "r²SCAN+rVV10", "program": "dft", "energy_above_hull_meV_per_atom": 74, "magnetic_order": "antiferromagnetic"}, "notes_on_the_results": {"notes": ["At Se1 and Se2, a coarser mesh of k-points may change the gradient by up to a quarter, or by 0.04 × 10²¹ V/m² where it is small.", "The remaining notes are on the crystal's structure and ground state.", "Only some starts reach its moments, and DFT often gives such a metal moments that the real one lacks, so this one's may not be real."]}, "run_times": {"this_property": ["r²SCAN+rVV10 single point with electric field gradients (7 atoms, 2,000 k-points, spin-polarised): 2.9 min on 16 vCPUs (Intel Xeon).", "r²SCAN+rVV10 single point with electric field gradients on a coarser k-mesh as a check (7 atoms, 1,024 k-points, spin-polarised): 7.9 min on 4 vCPUs (Intel Xeon).", "Together these used 78 vCPU-minutes."]}}